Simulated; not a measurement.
{"title": "Electromigration barriers: the Rh vacancy on reconstructed RhSi(001)", "crystal": {"formula": "RhSi", "structure": "MnP type", "space group": "Pnma (62)", "r²SCAN conventional cell's edges in Å, and its angles": [5.544, 3.09, 6.379, 90.0, 90.0, 90.0]}, "face": "A bare cut that is reconstructed in two of its own cells, with periods of 6.2 and 5.5 Å, at 0° and 90° to [010]. That is the lowest such form that was found, 0.18 J/m² under the relaxed ideal cut in r²SCAN, without spin. The learned potentials PET-MAD and PET-OMat, and our earlier runs of defects on this face, proposed such forms, and DFT relaxed the likely ones. A wider reconstruction, or another cut or composition, may be lower still. It has Si outermost. The face was chosen before that search, among relaxed ideal cuts. Of this plane's 4 cuts this was the lowest in r²SCAN, at the exact composition. Those cuts are all between whole layers. A face with only part of its top layer wasn't among them, and can be lower.", "method": "Plane-wave PAW DFT, in a periodic slab of 96 atoms, 8.7 Å thick, with its lowest layers held, about 15 Å of vacuum and a dipole correction, at the perfect crystal's lattice at 0 K, with no spin–orbit coupling or zero-point energy. The learned potential PET-MAD proposed the starting structures, and gives none of the values. Structures and vibrations are r²SCAN's, without spin, with 0.25 eV of Gaussian smearing and k-points about 0.25 Å⁻¹ apart. Energies are single points on an interpolated mesh that is twice as fine, extrapolated from 0.15 eV of smearing to none, each with a search for lower electronic and magnetic states at 0.25 Å⁻¹. PBEsol and RPBE take those structures, scaled to their own volumes of the crystal. The smooth cutoff's middle is 450 eV in r²SCAN and 360 eV in the others. The vibrations of form 3, form 2, the saddle of hop 4 and the saddle of hop 6 were run separately, in 29 minutes on an H100, and aren't among its listed runs.", "lab_check": "This method missed its lab check. The main method differed from 11 measured barriers of a metal's own adatom, on faces of Al, Cu, Ir, Rh and W, by 22% on average (9 too high), and gave no value for 1 more. Our limit for passing is 20%. Vacancies, formation energies and compounds' faces are unchecked.", "our_tests": "In r²SCAN, on pure metals, larger slabs moved 47 defects' easiest barriers on average by 5% of their mean size (0.29 eV at most, and 8 by over 10%), their formation energies by 10% (0.22 eV, and 22), and 39 activation energies by 4% (0.28 eV, and 7). Denser k-points moved barriers and activation energies by under 1% on average, and δD's prefactor by up to twofold. Compounds' faces weren't tested so. A search can miss a lower form or route. ", "about": "As this defect travels it carries 1 Rh atom the other way. A migration barrier is the highest saddle of the lowest route found on which the defect advances without end, over the lowest form that has the same atoms, which needn't lie on that route. How much it carries depends on its number too, so the activation energy adds its formation energy, with atoms taken from or given to the bulk. That is an effective energy at 300 °C, with the chemical potentials that the bulk's single defects set at the exact composition. δD is its number per area in equilibrium, with its vibrations' entropy, times its diffusion coefficient and an atom's volume, on a terrace with no steps or thermal expansion. Neither δD nor the activation energy is given where it forms for under 0.15 eV in this slab, since a face with so cheap a defect wouldn't stay in this form. Rates are from classical harmonic transition-state theory, with the forms in equilibrium with each other, and are poor for barriers under about 0.15 eV. All methods use r²SCAN's vibrations of all the free atoms, in which any mode under 0.9 THz counts as that, but for a saddle's unstable one. Diffusion is that of a walk on the listed hops. A hop with no prefactor of its own takes that of r²SCAN's limiting one, and a form with no vibrations of its own takes the entropy of r²SCAN's lowest. The walk's count of parallel paths can be threefold off. The temperatures stand for a working chip, an accelerated test and the hottest step in making its wiring, at zero pressure. The current's force isn't calculated here. Lengths are in Å, volumes in Å³, charges in e and moments in μB. Bader charges are rough, and are left out where the program found their basins unstable. In r²SCAN the Rh vacancy on (001) rests at 0 K as Si vacancy and Si on Rh's site, which is 0.30 eV lower, and its barrier counts from there.", "search": {"about": "The potential tried hops of near atoms of either element into an empty site, and of two in a chain where one alone fell back. The defect had to stay within about 5 Å across, with at most three further misplaced atoms or empty sites, and no deeper than 1.6 Å, not counting any rise of the reconstruction. That width left out its displaced neighbours. It sought no saddle over 7 eV. r²SCAN screened the likely hops by single points, and refined the lowest routes by climbing-image elastic bands.", "on the potential": {"forms": 92, "elastic bands": 386}, "in r²SCAN": {"single points": 49, "relaxations": 8, "elastic bands": 9}}, "supercell": [[12.3592, 0.0, 0.0], [6.1796, 11.0889, 0.0], [0.0, 0.0, 24.0]], "top layers of the clean face, in r²SCAN": {"Si": {"mean Bader charge": 0.66}, "Rh": {"mean Bader charge": -0.86}}, "forms, with energies over each method's lowest": [{"form": 1, "energy, eV": {"r²SCAN": 0.0, "PBEsol": 0.0, "RPBE": 0.0}, "in r²SCAN": {"parts": [{"part": "Si vacancy", "site's depth under the top": 0.0, "neighbours": {"Si": "1 at 1.93, 1 at 2.51", "Rh": "1 at 2.19, 2 at 2.52"}, "neighbours in the perfect cell": {"Rh": "4 at 2.40", "Si": "1 at 2.53"}, "neighbours' mean Bader charges": {"Si": 0.72}}, {"part": "Si on Rh's site", "site's depth under the top": 1.4, "neighbours": {"Rh": "1 at 2.38, 1 at 2.47, 1 at 2.67, 1 at 2.90", "Si": "1 at 2.47, 1 at 2.67, 1 at 2.71"}, "Bader charge": 0.41}], "the parts' distances from each other, from an antisite's lattice site": [2.4], "other atoms far off any site, with that distance": [["Si", 0.85]], "structure": {"elements, in order": "Si24Rh16Si24Rh31", "positions": [[13.1317, 4.5255, 6.5], [3.8623, 4.5255, 6.5], [13.1317, 1.7532, 8.9638], [3.8623, 1.7532, 8.9638], [2.3174, 3.7912, 9.6893], [5.4072, 3.7912, 9.6893], [6.9521, 4.5255, 6.5], [10.0419, 4.5255, 6.5], [6.9521, 1.7532, 8.9638], [10.0419, 1.7532, 8.9638], [8.497, 3.7912, 9.6893], [11.5868, 3.7912, 9.6893], [6.9521, 10.0699, 6.5], [10.0419, 10.0699, 6.5], [6.9521, 7.2976, 8.9638], [10.0419, 7.2976, 8.9638], [8.497, 9.3356, 9.6893], [11.5868, 9.3356, 9.6893], [13.1317, 10.0699, 6.5], [16.2215, 10.0699, 6.5], [13.1317, 7.2976, 8.9638], [16.2215, 7.2976, 8.9638], [14.6766, 9.3356, 9.6893], [5.4072, 9.3356, 9.6893], [2.3174, 2.7837, 7.4292], [5.4072, 2.7837, 7.4292], [2.3174, 0.0115, 8.0346], [5.4072, 0.0115, 8.0346], [8.497, 2.7837, 7.4292], [11.5868, 2.7837, 7.4292], [8.497, 0.0115, 8.0346], [11.5868, 0.0115, 8.0346], [8.497, 8.3281, 7.4292], [11.5868, 8.3281, 7.4292], [8.497, 5.5559, 8.0346], [11.5868, 5.5559, 8.0346], [14.6766, 8.3281, 7.4292], [5.4072, 8.3281, 7.4292], [14.6766, 5.5559, 8.0346], [5.4072, 5.5559, 8.0346], [2.308, 1.0556, 12.0643], [5.4371, 1.0398, 12.1188], [13.0164, 4.3719, 12.9402], [4.0052, 4.5634, 12.8032], [13.0711, 1.7601, 14.9233], [3.1287, 2.6315, 14.0631], [8.5089, 1.0321, 12.1622], [11.5587, 1.0302, 12.1277], [7.002, 4.4731, 12.8866], [9.985, 4.5406, 12.7533], [6.9545, 1.6417, 15.1205], [9.9641, 3.9636, 15.2711], [8.5146, 6.6338, 12.1422], [11.578, 6.5823, 12.1563], [6.9887, 10.0739, 12.95], [10.054, 10.1074, 12.7701], [6.9784, 7.236, 15.0981], [10.073, 9.5572, 15.2506], [14.6792, 6.4748, 12.1798], [5.4259, 6.6114, 12.1424], [13.1437, 9.9472, 12.9449], [16.2074, 10.0698, 12.7763], [13.1994, 6.9854, 14.9853], [16.225, 9.4826, 15.2297], [6.9246, 11.0647, 10.6332], [10.072, 11.0739, 10.5834], [13.1052, 2.7314, 11.2125], [3.8188, 2.7511, 11.2467], [5.4776, 2.7717, 13.7343], [2.4183, 0.2798, 14.3095], [5.4275, 0.0155, 14.3003], [13.148, 11.0479, 10.6445], [16.2051, 11.057, 10.596], [6.9811, 2.7425, 11.1815], [10.0277, 2.7505, 11.1787], [8.4708, 2.8086, 13.8053], [11.4187, 2.7848, 13.7615], [8.4733, -0.0191, 14.3195], [11.5758, 0.023, 14.2913], [6.9676, 5.5247, 10.6403], [10.0408, 5.5292, 10.592], [6.96, 8.3096, 11.211], [10.0521, 8.3092, 11.2059], [8.5334, 8.4482, 13.8119], [11.5934, 8.3276, 13.8434], [8.4957, 5.61, 14.305], [11.5049, 5.5361, 14.318], [13.115, 5.4996, 10.6493], [3.8786, 5.5137, 10.6048], [13.148, 8.2608, 11.2107], [16.2079, 8.278, 11.1972], [14.7137, 8.247, 13.8025], [5.4227, 8.3823, 13.7999], [14.6826, 5.1739, 14.2405], [5.5317, 5.587, 14.2455]]}}}, {"form": 2, "energy, eV": {"r²SCAN": 0.11, "PBEsol": 0.02, "RPBE": 0.08}, "in r²SCAN": {"parts": [{"part": "Si vacancy", "site's depth under the top": 0.0}, {"part": "Rh vacancy", "site's depth under the top": 0.9}, {"part": "Si adatom", "height over the top": 0.04, "straight beneath": "Si, 6.3 down", "neighbours": {"Rh": "1 at 2.29, 2 at 2.38, 1 at 2.48"}}], "the parts' distances from each other": [2.41, 2.26, 4.19], "its vibrations' entropy over form 1's, in k": 0.4, "its share of these defects at 300 °C": 0.11}}, {"form": 3, "energy, eV": {"r²SCAN": 0.13, "PBEsol": 0.07, "RPBE": 0.12}, "in r²SCAN": {"parts": [{"part": "Si vacancy", "site's depth under the top": 0.0}, {"part": "Rh vacancy", "site's depth under the top": 0.9}, {"part": "Si adatom", "height over the top": -0.07, "straight beneath": "Si, 6.2 down", "neighbours": {"Rh": "1 at 2.30, 1 at 2.36, 1 at 2.38, 1 at 2.42"}}], "the parts' distances from each other": [2.41, 2.26, 4.22], "its vibrations' entropy over form 1's, in k": 1.1, "its share of these defects at 300 °C": 0.15}}, {"form": 4, "energy, eV": {"r²SCAN": 0.24, "PBEsol": 0.22, "RPBE": 0.16}, "in r²SCAN": {"parts": [{"part": "Si vacancy", "site's depth under the top": 0.0}, {"part": "Si on Rh's site", "site's depth under the top": 1.4}], "the parts' distances from each other, from an antisite's lattice site": [2.4], "other atoms far off any site, with that distance": [["Rh", 1.27], ["Si", 1.12], ["Si", 0.66]]}}, {"form": 5, "energy, eV": {"r²SCAN": 0.3, "PBEsol": 0.35, "RPBE": 0.31}, "in r²SCAN": {"parts": [{"part": "Rh vacancy", "site's depth under the top": 0.9}]}}, {"form": 6, "energy, eV": {"r²SCAN": 0.32, "PBEsol": 0.37, "RPBE": 0.32}, "in r²SCAN": {"parts": [{"part": "Rh vacancy", "site's depth under the top": 1.4}]}}, {"form": 7, "energy, eV": {"r²SCAN": 0.73, "PBEsol": 0.62, "RPBE": 0.6}, "in r²SCAN": {"parts": [{"part": "Si vacancy", "site's depth under the top": 0.0}, {"part": "Si on Rh's site", "site's depth under the top": 1.4}], "the parts' distances from each other, from an antisite's lattice site": [2.4], "other atoms far off any site, with that distance": [["Rh", 1.32], ["Si", 1.3], ["Si", 0.91], ["Si", 0.91]]}}], "hops, with energies likewise": [{"hop": 1, "from form": 1, "to form": 4, "moves": ["Rh goes 0.93 Å, from Rh's site to off the sites"], "saddle, eV": {"r²SCAN": 0.28, "PBEsol": 0.27, "RPBE": 0.22}}, {"hop": 2, "from form": 1, "to form": 6, "moves": ["Si goes 1.79 Å, from Rh's site to Si's site"], "saddle, eV": {"r²SCAN": 0.38, "PBEsol": 0.39, "RPBE": 0.36}}, {"hop": 3, "from form": 3, "to form": 5, "moves": ["Si goes 2.19 Å, from off the sites to Si's site"], "saddle, eV": {"r²SCAN": 0.81, "PBEsol": 0.81, "RPBE": 0.75}}, {"hop": 4, "from form": 5, "to form": 1, "moves": ["Rh goes 2.58 Å, from Rh's site to Rh's site", "Si goes 1.88 Å, from Si's site to Rh's site"], "saddle, eV": {"r²SCAN": 1.08, "PBEsol": 1.06, "RPBE": 0.98}, "r²SCAN Vineyard prefactor from form 1, THz": 10.0}, {"hop": 5, "from form": 4, "to form": 3, "moves": ["Rh goes 1.83 Å, from off the sites to Rh's site", "Si goes 1.35 Å"], "saddle, eV": {"r²SCAN": 1.13, "PBEsol": 1.11, "RPBE": 1.0}, "r²SCAN Vineyard prefactor from form 1, THz": 5.2}, {"hop": 6, "from form": 1, "to form": 7, "moves": ["Si goes 1.81 Å, from Si's site to off the sites", "Rh goes 1.81 Å, from Rh's site to off the sites", "Si goes 1.5 Å, from Si's site to off the sites"], "saddle, eV": {"r²SCAN": 1.36, "PBEsol": 1.4, "RPBE": 1.2}, "r²SCAN Vineyard prefactor from form 1, THz": 61.0}, {"hop": 7, "from form": 6, "to form": 6, "moves": ["Rh goes 3.18 Å, from Rh's site to Rh's site", "Si swings aside and back"], "saddle, eV": {"r²SCAN": 1.46, "PBEsol": 1.36, "RPBE": 1.25}, "r²SCAN Vineyard prefactor from form 1, THz": 1300.0}], "directions": {"along [010]": {"the hops in one period of r²SCAN's route, each in some orientation and sense": [7, 2, 6, 6, 2], "limiting hop": {"r²SCAN": 7, "PBEsol": 6, "RPBE": 7}, "migration barrier, eV": {"r²SCAN": 1.46, "PBEsol": 1.4, "RPBE": 1.25, "spread": "0.21 eV, or 15% of their mean size"}, "each method's limiting saddle over the plain Rh vacancy on (001), eV": {"r²SCAN": 1.16, "RPBE": 0.94}, "activation energy, with its formation, eV": {"r²SCAN": 2.49, "PBEsol": 2.45, "RPBE": 2.14, "spread": "0.36 eV, or 15% of their mean size"}, "rates": {"r²SCAN unstable mode, i THz": 2.7, "r²SCAN Vineyard prefactor from form 1, in the fixed cell, THz": 1300.0, "prefactor in a method with another limiting hop or lowest form, from r²SCAN's vibrations of those, as used, THz": {"PBEsol": 61.0}, "log10 of the passages over one such saddle each way, per second, over the number of defects in the lowest form": {"100 °C": {"r²SCAN": -4.5, "PBEsol": -5.1, "RPBE": -1.8, "spread": 3.3}, "300 °C": {"r²SCAN": 2.3, "PBEsol": 1.5, "RPBE": 4.1, "spread": 2.6}, "400 °C": {"r²SCAN": 4.2, "PBEsol": 3.3, "RPBE": 5.8, "spread": 2.5}}}, "log10 of the defect's own diffusion coefficient at 300 °C, in cm²/s": {"r²SCAN": -13.4, "PBEsol": -13.9, "RPBE": -12.0}, "log10 of δD, in cm³/s": {"100 °C": {"r²SCAN": -41.1, "PBEsol": -41.6, "RPBE": -36.8, "spread": 4.8}, "300 °C": {"r²SCAN": -29.7, "PBEsol": -30.1, "RPBE": -26.9, "spread": 3.2}, "400 °C": {"r²SCAN": -26.6, "PBEsol": -26.9, "RPBE": -24.2, "spread": 2.7}}, "limiting saddle, in r²SCAN": {"moving atoms": [{"element": "Rh", "off the straight line": 0.46, "neighbours": {"Si": "1 at 2.26, 1 at 2.35, 1 at 2.43, 1 at 2.79"}, "Bader charge": -0.78}, {"element": "Si", "off the straight line": 0.58, "neighbours": {"Rh": "1 at 2.36, 1 at 2.40, 1 at 2.43", "Si": "1 at 2.67, 1 at 2.69"}, "Bader charge": 0.58}], "structure": {"elements, in order": "Si24Rh16Si24Rh31", "positions": [[13.1317, 4.5255, 6.5], [3.8623, 4.5255, 6.5], [13.1317, 1.7532, 8.9638], [3.8623, 1.7532, 8.9638], [2.3174, 3.7912, 9.6893], [5.4072, 3.7912, 9.6893], [6.9521, 4.5255, 6.5], [10.0419, 4.5255, 6.5], [6.9521, 1.7532, 8.9638], [10.0419, 1.7532, 8.9638], [8.497, 3.7912, 9.6893], [11.5868, 3.7912, 9.6893], [6.9521, 10.0699, 6.5], [10.0419, 10.0699, 6.5], [6.9521, 7.2976, 8.9638], [10.0419, 7.2976, 8.9638], [8.497, 9.3356, 9.6893], [11.5868, 9.3356, 9.6893], [13.1317, 10.0699, 6.5], [16.2215, 10.0699, 6.5], [13.1317, 7.2976, 8.9638], [16.2215, 7.2976, 8.9638], [14.6766, 9.3356, 9.6893], [5.4072, 9.3356, 9.6893], [2.3174, 2.7837, 7.4292], [5.4072, 2.7837, 7.4292], [2.3174, 0.0115, 8.0346], [5.4072, 0.0115, 8.0346], [8.497, 2.7837, 7.4292], [11.5868, 2.7837, 7.4292], [8.497, 0.0115, 8.0346], [11.5868, 0.0115, 8.0346], [8.497, 8.3281, 7.4292], [11.5868, 8.3281, 7.4292], [8.497, 5.5559, 8.0346], [11.5868, 5.5559, 8.0346], [14.6766, 8.3281, 7.4292], [5.4072, 8.3281, 7.4292], [14.6766, 5.5559, 8.0346], [5.4072, 5.5559, 8.0346], [2.3504, 1.0869, 12.1477], [5.3825, 1.0622, 12.1017], [13.0846, 4.453, 12.9339], [3.8208, 4.5374, 12.769], [13.5049, 2.0162, 14.5813], [3.782, 4.2921, 15.8051], [8.5055, 1.0568, 12.0941], [11.588, 1.0396, 12.1071], [7.0251, 4.5169, 12.8796], [10.0303, 4.5218, 12.7735], [6.234, 2.3613, 14.2748], [10.011, 3.8784, 15.2518], [8.5117, 6.6086, 12.1636], [11.5839, 6.5899, 12.1758], [6.9692, 10.0051, 12.9407], [10.0613, 10.0756, 12.7717], [6.8757, 7.0621, 15.0303], [10.0592, 9.483, 15.2504], [14.678, 6.5611, 12.1593], [5.3949, 6.5339, 12.1649], [13.1419, 10.0251, 12.9459], [16.229, 10.1061, 12.7922], [13.1741, 7.0999, 15.0665], [16.2298, 9.5568, 15.2124], [6.9701, 11.0586, 10.6434], [10.0347, 11.0516, 10.5826], [13.1729, 2.7405, 11.2357], [3.85, 2.7388, 11.2224], [3.8283, 2.6875, 14.2209], [2.3953, 0.1069, 14.2859], [5.3671, 0.1226, 14.259], [13.1298, 11.0604, 10.6323], [16.2283, 11.0614, 10.5908], [6.8899, 2.7449, 11.2378], [10.0514, 2.7546, 11.1737], [8.4856, 2.8161, 13.7406], [11.5382, 2.8043, 13.745], [8.518, 0.0881, 14.2279], [11.6386, 0.0673, 14.258], [6.971, 5.5122, 10.6313], [10.0467, 5.5243, 10.609], [6.9553, 8.2818, 11.2085], [10.0515, 8.2939, 11.2113], [8.4886, 8.3814, 13.8353], [11.6068, 8.3772, 13.8308], [8.5392, 5.5709, 14.3281], [11.5508, 5.5473, 14.332], [13.1115, 5.51, 10.6435], [3.8558, 5.5185, 10.5903], [13.1236, 8.2872, 11.2095], [16.2191, 8.2897, 11.2064], [14.6819, 8.3397, 13.7995], [5.3848, 8.3175, 13.7888], [14.6724, 5.4108, 14.3548], [5.3846, 5.3054, 14.3501]]}}}, "across [010]": {"the hops in one period of r²SCAN's route, each in some orientation and sense": [5, 3, 4, 1], "limiting hop": {"r²SCAN": 5, "PBEsol": 5, "RPBE": 5}, "migration barrier, eV": {"r²SCAN": 1.13, "PBEsol": 1.11, "RPBE": 1.0, "spread": "0.13 eV, or 12% of their mean size"}, "each method's limiting saddle over the plain Rh vacancy on (001), eV": {"r²SCAN": 0.83, "PBEsol": 0.76, "RPBE": 0.69}, "activation energy, with its formation, eV": {"r²SCAN": 2.17, "PBEsol": 2.16, "RPBE": 1.89, "spread": "0.29 eV, or 14% of their mean size"}, "rates": {"r²SCAN unstable mode, i THz": 2.2, "r²SCAN Vineyard prefactor from form 1, in the fixed cell, THz": 5.2, "log10 of the passages over one such saddle each way, per second, over the number of defects in the lowest form": {"100 °C": {"r²SCAN": -2.6, "PBEsol": -2.2, "RPBE": -0.8, "spread": 1.8}, "300 °C": {"r²SCAN": 2.7, "PBEsol": 3.0, "RPBE": 3.9, "spread": 1.2}, "400 °C": {"r²SCAN": 4.2, "PBEsol": 4.4, "RPBE": 5.2, "spread": 1.0}}}, "log10 of the defect's own diffusion coefficient at 300 °C, in cm²/s": {"r²SCAN": -12.0, "PBEsol": -12.0, "RPBE": -10.9}, "log10 of δD, in cm³/s": {"100 °C": {"r²SCAN": -38.5, "PBEsol": -38.3, "RPBE": -34.7, "spread": 3.8}, "300 °C": {"r²SCAN": -28.3, "PBEsol": -28.2, "RPBE": -25.8, "spread": 2.5}, "400 °C": {"r²SCAN": -25.4, "PBEsol": -25.4, "RPBE": -23.3, "spread": 2.1}}, "limiting saddle, in r²SCAN": {"moving atoms": [{"element": "Rh", "off the straight line": 0.49, "neighbours": {"Si": "1 at 2.25, 1 at 2.28, 1 at 2.29, 1 at 2.56"}}, {"element": "Si", "off the straight line": 0.44, "neighbours": {"Rh": "1 at 2.23, 1 at 2.25, 1 at 2.31, 1 at 2.64, 1 at 2.69", "Si": "1 at 2.54, 1 at 2.59, 1 at 2.81"}, "Bader charge": 1.21}], "structure": {"elements, in order": "Si24Rh16Si24Rh31", "positions": [[13.1317, 4.5255, 6.5], [3.8623, 4.5255, 6.5], [13.1317, 1.7532, 8.9638], [3.8623, 1.7532, 8.9638], [2.3174, 3.7912, 9.6893], [5.4072, 3.7912, 9.6893], [6.9521, 4.5255, 6.5], [10.0419, 4.5255, 6.5], [6.9521, 1.7532, 8.9638], [10.0419, 1.7532, 8.9638], [8.497, 3.7912, 9.6893], [11.5868, 3.7912, 9.6893], [6.9521, 10.0699, 6.5], [10.0419, 10.0699, 6.5], [6.9521, 7.2976, 8.9638], [10.0419, 7.2976, 8.9638], [8.497, 9.3356, 9.6893], [11.5868, 9.3356, 9.6893], [13.1317, 10.0699, 6.5], [16.2215, 10.0699, 6.5], [13.1317, 7.2976, 8.9638], [16.2215, 7.2976, 8.9638], [14.6766, 9.3356, 9.6893], [5.4072, 9.3356, 9.6893], [2.3174, 2.7837, 7.4292], [5.4072, 2.7837, 7.4292], [2.3174, 0.0115, 8.0346], [5.4072, 0.0115, 8.0346], [8.497, 2.7837, 7.4292], [11.5868, 2.7837, 7.4292], [8.497, 0.0115, 8.0346], [11.5868, 0.0115, 8.0346], [8.497, 8.3281, 7.4292], [11.5868, 8.3281, 7.4292], [8.497, 5.5559, 8.0346], [11.5868, 5.5559, 8.0346], [14.6766, 8.3281, 7.4292], [5.4072, 8.3281, 7.4292], [14.6766, 5.5559, 8.0346], [5.4072, 5.5559, 8.0346], [2.3362, 1.0046, 12.1648], [5.3663, 0.992, 12.1724], [13.1248, 4.4766, 12.9463], [3.8816, 4.5284, 12.7556], [13.2281, 1.4427, 14.8648], [3.8599, 3.8886, 15.2105], [8.5119, 1.0829, 12.1294], [11.5636, 1.0908, 12.1367], [6.9356, 4.4755, 12.9105], [10.0118, 4.5536, 12.7637], [6.9424, 1.6205, 15.0652], [10.0056, 4.0091, 15.2494], [8.4575, 6.541, 12.0061], [11.6484, 6.5819, 12.0693], [6.8453, 10.079, 12.8926], [9.8487, 10.0356, 13.079], [9.7793, 7.5813, 13.9115], [6.6905, 7.2072, 15.2686], [14.7079, 6.582, 12.1607], [5.3774, 6.5981, 12.1655], [13.2488, 10.0616, 12.8587], [16.1996, 10.0919, 12.7445], [13.2219, 7.1471, 15.1063], [16.1821, 9.5229, 15.2799], [6.9426, 11.0598, 10.6601], [10.0334, 11.0433, 10.6441], [13.1305, 2.7478, 11.1983], [3.8744, 2.7331, 11.1864], [2.3028, 2.7655, 13.737], [5.3987, 2.7934, 13.7922], [5.5123, -0.0501, 14.2088], [13.1191, 11.0647, 10.6414], [16.2235, 11.0777, 10.5838], [6.9395, 2.7442, 11.2006], [10.0304, 2.7672, 11.1954], [8.4976, 2.8715, 13.8031], [11.5572, 2.8542, 13.815], [8.5403, 0.0674, 14.3067], [11.4976, 0.067, 14.3053], [6.8786, 5.5179, 10.6208], [10.0792, 5.526, 10.5681], [6.9304, 8.2958, 11.2282], [10.0048, 8.2823, 11.3238], [8.0149, 8.8802, 14.4334], [11.8712, 8.3339, 13.7076], [8.455, 5.7329, 14.3316], [11.5131, 5.6341, 14.301], [13.1786, 5.5122, 10.6372], [3.8585, 5.5183, 10.591], [13.1823, 8.2965, 11.1683], [16.2311, 8.3, 11.1902], [14.735, 8.3644, 13.7995], [5.2911, 8.3745, 13.8], [14.7157, 5.5249, 14.3145], [5.4132, 5.5427, 14.3154]]}}}}, "for reference, copper's vacancy on (111), calculated alike": {"migration barrier, eV": {"r²SCAN": 0.74, "PBEsol": 0.75, "RPBE": 0.63}, "activation energy, with its formation, eV": {"r²SCAN": 1.61, "PBEsol": 1.68, "RPBE": 1.35}}, "doubts": ["Some of these results are doubtful; see the notes after them."], "notes_on_the_results": {"doubts": ["In r²SCAN the Si vacancy on (001) forms for under 0.15 eV, so in equilibrium this face wouldn't stay in this form."]}, "run_times": ["r²SCAN relaxation of the crystal, and its stresses in each functional, in the DFT code (8 atoms): 112 s on 16 vCPUs (AMD EPYC).", "r²SCAN relaxation of the clean face in the DFT code (24 atoms): 13 s on 16 vCPUs (AMD EPYC).", "r²SCAN relaxation, 9 runs (95 to 96 atoms): 10 to 30 s each on one H100.", "r²SCAN single point, with a search for lower electronic states, in the DFT code, 15 runs (95 to 96 atoms): 30 to 57 s each on one H100.", "PBEsol single point, with a search for lower electronic states, in the DFT code, 15 runs (95 to 96 atoms): 17 to 28 s each on one H100.", "RPBE single point, with a search for lower electronic states, in the DFT code, 15 runs (95 to 96 atoms): 17 to 34 s each on one H100.", "r²SCAN vibrations in the DFT code (96 atoms): 70 s on one H100.", "search for forms and paths on a learned potential (95 atoms): 3,356 s on 16 vCPUs (AMD EPYC).", "r²SCAN single points on proposed structures in the DFT code, 10 runs (95 atoms): 8 to 38 s each on one H100.", "r²SCAN climbing-image elastic band in the DFT code, 9 runs (95 atoms): 26 to 73 s each on one H100.", "r²SCAN vibrations, for some of the atoms, in the DFT code, 12 runs (95 atoms): 97 to 121 s each on one H100.", "search for forms and paths on a learned potential (95 atoms): 3,620 s on 32 vCPUs (AMD EPYC 9755)."]}